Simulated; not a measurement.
{"fragment": "CH3CHCH", "formula": "C3H5", "face": "TiN(100)", "about": "Part of a network of reactions for the thermal atomic layer deposition of TiN on itself. The slab was cut from the crystal at rev-vdW-DF2's lattice (a = 4.230 Å), and is 6.4 Å thick, with its lowest 50% of atoms held and N and Ti outermost. In rev-vdW-DF2 it had the lowest surface energy of 6 endings with the film's own formula, of 6 low-index faces that aren't polar, each in its smallest cell. In rev-vdW-DF2's tests of this slab with Cl, CO and an adatom, a finer k-mesh than the energies' moved an energy of adsorption by up to 0.03 eV (1.4%), a wider cell (where the site was the same) by 0.010 eV (0.5%), and more held layers by 0.12 eV (6.2%), where the percentages are of those energies' mean size. Its low work function can bring the program's warning of density in the vacuum, but 7.5 Å more vacuum moved the energies of NH₃, NH₂ and Br by under 0.001 eV (0.1% of their binding). Vibrations are taken on a rigid slab, so by the reduced mass the stretch of a bond to one of its N, other than H's, can be a quarter or more too low.", "method": "Plane-wave PAW DFT. rev-vdW-DF2 made the structures and vibrations, from starts that learned potentials proposed, and r²SCAN+rVV10, optB88-vdW and RPBE are single points on those structures. optB88-vdW is close kin to rev-vdW-DF2, so their agreement shows little, and RPBE has no dispersion, so it binds large fragments too weakly. A star marks what is adsorbed. Each fragment is alone in its cell on a clean face, where a film that grows is crowded and rough. Energies are electronic, with no zero-point energy unless they say so. The slab is Ti48N48, with its lowest 48 atoms held, in a cell of 1.07 nm² by 25 Å, with a dipole correction. Its k-mesh is 2×2 shifted for structures and 3×3 for energies, which are extrapolated from a Gaussian smearing of 0.2 eV. Each energy had a search for lower electronic states. rev-vdW-DF2's also tested for a magnet, and the other methods have spin only where it found one. Free molecules and solids were relaxed in rev-vdW-DF2 too, in cells and meshes of their own, and each method has one cutoff for them and the slab. Atoms count as bonded within 1.22 times the sum of their covalent radii plus 0.1 Å, and hollows of different stacking aren't told apart. Wavenumbers are with the slab held still, so by the reduced mass the stretch of a bond to one of its atoms is too low, by up to about half where that atom is much the lighter.", "search": "The learned potential PET-MAD relaxed 112 starts, which were made by docking it at random sites. It then tried 64 changes to the lowest. Another learned potential relaxed 144 more starts. DFT relaxed 4 of the proposed structures.", "known_errors": ["Against 9 binding energies of H, O and small molecules on Ru, Rh and Ir, derived from measurements, the mean absolute error was 0.33 eV (29% of the mean size) in rev-vdW-DF2, 0.49 (43%) in r²SCAN+rVV10, 0.33 (29%) in optB88-vdW and 0.29 (25%) in RPBE. In rev-vdW-DF2, all of them were too strong. RPBE's error is mostly that of NH₃ and two alkanes, which it binds too weakly or not at all. In rev-vdW-DF2, 7 differences between them of over 0.2 eV (0.61 on average) were 25% off, and 100% had the right sign. So rev-vdW-DF2 missed our pass mark (0.2 eV and 25%, with differences under 50% off and 85% right in sign). Trends between faces are barely tested. No measured case had a halogen, a precursor or a large ligand, or was on Mo or a compound.", "A random 75 early fragments were searched again, about three times as hard and from another seed. In rev-vdW-DF2 that found a state over 0.1 eV lower (3% of a mean formation energy) in 6 of them, by at most 0.8 eV. The larger ones among them had had about 50 to 65 starts on PET-MAD, where later ones have 112."], "formation_energy_eV": {"reaction": "3 CH4(g) → CH3CHCH* + 3.5 H2(g)", "rev-vdW-DF2": 3.13, "r²SCAN+rVV10": 3.28, "optB88-vdW": 2.96, "RPBE": 3.94, "range": "0.98 eV, 29% of their mean size (0.32 eV without RPBE)", "signs": "agree"}, "in_rev-vdW-DF2": {"bonded": "C to 1 Ti", "bonds_to_the_slab_Å": {"C1–Ti(s)": [2.16]}, "own_bonds_Å": {"C1–H2": 1.11, "C1–C3": 1.35, "C3–H4": 1.1, "C3–C5": 1.51, "C5–H6": 1.11, "C5–H7": 1.1, "C5–H8": 1.11}, "bader_charge_e": -0.57, "bader_charges_e": {"C1": -0.4, "H2": -0.04, "C3": -0.07, "H4": -0.01, "C5": -0.0, "H6": -0.05, "H7": 0.0, "H8": -0.01}, "work_function_eV": {"clean": 3.17, "with_it": 3.51}, "d_band_centre_of_the_bonded_atoms_when_clean_eV": 0.79, "largest_move_of_a_slab_atom_Å": 0.25, "wavenumbers_cm-1": "66 79 100 141 212 303 346 512 609 908 949 974 1005 1157 1297 1316 1416 1458 1549 2853 2907 2918 2962 2991", "poses_and_their_eV_above_it_on_the_structures_mesh": [["C to 1 Ti", 0.0], ["C to 1 Ti", 0.03]], "structure_Å": "C1 0.00 0.00 2.25; H2 0.88 -0.51 2.69; C3 -0.78 0.61 3.16; H4 -0.52 0.57 4.23; C5 -2.04 1.39 2.87; H6 -2.64 0.87 2.09; H7 -2.69 1.48 3.75; H8 -1.82 2.42 2.52; Ti(s) -0.08 -0.05 0.09"}, "run_times": ["a search for a fragment's poses with the learned potential PET-MAD (104 atoms): 682 s on 16 vCPUs (Intel Xeon).", "relaxations with a learned potential, and not DFT (104 atoms): 19 s on one shared H100.", "rev-vdW-DF2 relaxation of a slab, 5 runs (96 to 104 atoms): 72 to 353 s each on 16 vCPUs (AMD EPYC, Intel Xeon).", "rev-vdW-DF2 single point on a slab, with a search for lower electronic states, 3 runs (96 to 104 atoms): 53 to 339 s each on 16 vCPUs (AMD EPYC, Intel Xeon).", "r²SCAN+rVV10 single point on a slab, with a search for lower electronic states, 2 runs (96 to 104 atoms): 141 to 333 s each on 16 vCPUs (AMD EPYC, Intel Xeon).", "optB88-vdW single point on a slab, with a search for lower electronic states, 2 runs (96 to 104 atoms): 53 to 61 s each on 16 vCPUs (AMD EPYC).", "RPBE single point on a slab, with a search for lower electronic states, 2 runs (96 to 104 atoms): 51 to 125 s each on 16 vCPUs (AMD EPYC, Intel Xeon).", "rev-vdW-DF2 force constants of an adsorbate by finite differences in the DFT code, 2 runs (104 atoms): 353 to 822 s each on 16 vCPUs (AMD EPYC, Intel Xeon)."]}